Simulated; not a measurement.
{"formula": "Rb3Cd2F7", "space_group": "I4/mmm", "property": "electric field gradients and quadrupole couplings", "method": {"name": "r²SCAN", "program": "dft", "known_error": "In our tests on 74 crystals, 83 quadrupole couplings of various elements lay typically 10% from the measured ones, and within 25% four times in five, though small ones can be far off."}, "notes": ["The gradients are for atoms at rest. Vzz is the tensor's principal value of largest size. A coupling is the size of eQVzz/h, for the isotope's tabulated quadrupole moment Q (Stone, IAEA, INDC(NDS)-0833, 2021). A site's number counts its element's sites in the structure's order.", "The remaining notes are on the crystal's structure and ground state.", "The gap of a halide in r²SCAN is typically 25 to 35% too narrow, by our tests."], "structure": {"cell": {"a": 4.416, "c": 22.637}, "sites": [["Rb", "2a", 0, 0, 0], ["Rb", "4e", 0, 0, 0.1844], ["Cd", "4e", 0, 0, 0.402], ["F", "2b", 0, 0, 0.5], ["F", "4e", 0, 0, 0.3048], ["F", "8g", 0, 0.5, 0.0957]], "relaxed_in": "r²SCAN", "starting_structure": "a calculated one, made by putting other elements into a structure from the Materials Project or the Crystallography Open Database and relaxing it with the learned potential PET-OMat"}, "values": {"sites": {"Rb1": {"Vzz_1e21_V_per_m2": 0.69, "asymmetry": 0.0, "Vzz_axis": "along c", "isotope": "87Rb", "quadrupole_coupling_size_MHz": 2.24, "highest_NQR_line_MHz": 1.12}, "Rb2": {"Vzz_1e21_V_per_m2": -3.08, "asymmetry": 0.0, "Vzz_axis": "along c (towards a neighbouring F)", "isotope": "87Rb", "quadrupole_coupling_size_MHz": 9.96, "highest_NQR_line_MHz": 4.98}, "Cd": {"Vzz_1e21_V_per_m2": -1.79, "asymmetry": 0.0}, "F1": {"Vzz_1e21_V_per_m2": 7.95, "asymmetry": 0.0}, "F2": {"Vzz_1e21_V_per_m2": 4.31, "asymmetry": 0.0}, "F3": {"Vzz_1e21_V_per_m2": 7.66, "asymmetry": 0.05}}}, "ground_state": {"method": "r²SCAN", "program": "dft", "energy_above_hull_meV_per_atom": 0, "magnetic_order": "none"}, "run_times": {"this_property": ["r²SCAN single point with electric field gradients (12 atoms, 243 k-points): 13 s on 4 vCPUs (Intel Xeon)."]}}